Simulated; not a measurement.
{"formula": "TiIr6Ga5", "space_group": "Immm", "property": "Mössbauer parameters", "of": {"nucleus": "193Ir"}, "method": {"name": "r²SCAN", "program": "dft", "known_error": "These runs use's own PAW data, which differ from the ground state's."}, "notes": ["Spin–orbit coupling is left out, which can move the gradients at and beside Ir. In our tests it moved some heavy elements' by next to nothing, and Bi's in Bi₂Se₃ by over half."], "structure": {"cell": {"a": 4.132, "b": 6.578, "c": 12.385}, "sites": [["Ti", "2a", 0, 0, 0], ["Ir", "4h", 0, 0.2428, 0.5], ["Ir", "8l", 0, 0.252, 0.1676], ["Ga", "2d", 0.5, 0, 0.5], ["Ga", "4i", 0, 0, 0.3316], ["Ga", "4j", 0.5, 0, 0.1616]], "relaxed_in": "r²SCAN", "starting_structure": "a calculated one from the Alexandria database"}, "values": {"sites": {"Ir1": {"isomer_shift_mm_per_s": -0.51, "quadrupole_splitting_mm_per_s": 2.0, "Vzz_1e21_V_per_m2": 12.9, "asymmetry": 0.25, "Vzz_axis": "along b"}, "Ir2": {"isomer_shift_mm_per_s": -0.77, "quadrupole_splitting_mm_per_s": 2.45, "Vzz_1e21_V_per_m2": 15.9, "asymmetry": 0.06, "Vzz_axis": "at 56° to its shortest bond (to Ga)"}}, "mean_isomer_shift_mm_per_s": -0.68}, "ground_state": {"method": "r²SCAN", "program": "dft", "energy_above_hull_meV_per_atom": 34, "magnetic_order": "none"}, "notes_on_the_results": {"notes": ["The parameters are for atoms at rest. Velocities are for the γ ray of 73 keV. The splitting has the sign of eQVzz, for the ground level's tabulated quadrupole moment Q of +751 mb (Stone, IAEA, INDC(NDS)-0833, 2021). A site's number counts its element's sites in the structure's order.", "By Löwdin's projections in the DFT code, Ir1's d orbitals hold 8.11 electrons, and dxy + dx²−y² − (dxz + dyz)/2 − dz² is −0.07, with z along the axis of Vzz; Ir2's d orbitals hold 8.13 electrons, and dxy + dx²−y² − (dxz + dyz)/2 − dz² is −0.07, with z along the axis of Vzz. These counts move charge from anions to cations, so they compare only between sites with like neighbours, and to about 0.03 electron. A positive imbalance makes Vzz more positive, but uneven p orbitals, which aren't counted, often outweigh it.", "The isomer shift is against Ir metal, from the density at the nucleus by a straight line that is fitted to the measured shifts of 7 sites. So few sites make the known error itself unsure, and five of them are complex ions, which we calculated in salts of our own choice."]}, "run_times": {"this_property": ["r²SCAN single point with electric field gradients (12 atoms, 1,080 k-points): 1.9 min on 4 vCPUs (Intel Xeon).", "r²SCAN single point with electric field gradients on a coarser k-mesh as a check (12 atoms, 480 k-points): 29 s on 4 vCPUs (Intel Xeon).", "r²SCAN single point (12 atoms, 480 k-points): 73 s on 4 vCPUs (Intel Xeon).", "Together these used 15 vCPU-minutes."]}}